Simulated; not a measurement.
{"formula": "ScPdGe", "space_group": "P-62m", "property": "Bader charges", "method": {"name": "r²SCAN, with Bader's analysis of the density", "program": "our DFT code", "known_error": "In our tests on over 100 crystals, our DFT code's and VASP's mean charges of an element differed by 0.01 e in the median, and by about 0.3 e at most, in perchlorates, where our DFT code's match a calculation with all the electrons."}, "notes": ["Sites are numbered by element in the order of the structure's list, and are given only where an element's atoms differ by 0.05 e or more.", "A Bader charge is not an oxidation state: in a salt it's usually smaller, and in an alloy it also counts how the atoms share the space.", "Our own script averages the atoms' charges, and gives any maximum of the density on a bond between two like atoms of a non-metal or metalloid to those atoms.", "Electrons between the atoms, as in an electride, count as an atom's unless the density has a maximum there."], "caution": "The crystal's structure or ground state is in some doubt; see the notes after the results.", "values": {"mean_charges_e": {"Sc": 1.6, "Pd": -0.82, "Ge": -0.78}, "charges_of_unlike_sites_e": {"Ge1": -0.26, "Ge2": -1.03}, "mean_basin_volumes_Å3": {"Sc": 11.1, "Pd": 20.2, "Ge": 20.0}}, "structure": {"cell": {"a": 6.71, "c": 3.946}, "sites": [["Sc", "3f", 0.4231, 0, 0], ["Pd", "3g", 0.7515, 0, 0.5], ["Ge", "1a", 0, 0, 0], ["Ge", "2d", "1/3", "2/3", 0.5]], "relaxed_in": "r²SCAN", "starting_structure": "a calculated one from the Materials Project"}, "ground_state": {"method": "r²SCAN", "program": "our DFT code", "energy_above_hull_meV_per_atom": 0, "magnetic_order": "none"}, "notes_on_the_results": {"notes": ["The remaining notes are on the crystal's structure and ground state.", "Learned potentials relaxed some other structures of this formula and put them higher, and DFT didn't calculate them, so one may still be lower."]}, "run_times": {"this_property": ["Our DFT code, r²SCAN single point with Bader charges (9 atoms, 832 k-points): 22 s on 4 vCPUs (AMD EPYC)."]}}